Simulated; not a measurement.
{"property": "capture of carriers at a defect's level", "host": "α-quartz SiO₂", "formula": "SiO2", "space_group": "P3_221", "defect": "Al on a site of Si next to an interstitial Cu", "symbol": "Al_Si–Cu_i", "level": "(-1/-2)", "method": "Every value is calculated by DFT, and not measured, in our plane-wave PAW DFT code. Each is under its method's name: the screened hybrid HSE06; DD-r²SCAN, which is r²SCAN with a share of 1/ε∞ = 0.417 of unscreened exact exchange; the middle-range hybrid HISS; or plain r²SCAN, whose gap is too narrow. The cell has 144 sites, on r²SCAN's lattice, with one mean-value k-point and smooth cutoffs centred on 510 eV (HSE06 and HISS) and 540 eV (DD-r²SCAN and r²SCAN). Each charge's start came from a search of many sites, shapes and spins in r²SCAN and HSE06, on an earlier build. HSE06 relaxed those starts. To find two states that a downhill path joins, one charge's structure is then given the other charge and relaxed. Each method relaxed both states at those spins, and followed each along the line through the minima, with closed shells kept unpolarised. Lower electronic states were searched for at both minima's structures, and not at the other points. The points take a looser SCF tolerance than the default, which moved a test's energy by under 0.2 meV. Where the carrier leaves its orbital on the defect, the difference of the two curves is extended as a straight line. Levels have Kumagai and Oba's correction (Phys. Rev. B 89, 195205), and count from that method's own band edges. The ions beyond the cell are added, as a second vibration that a point charge displaces, to the relaxation energies, Huang–Rhys factors, light, barriers and cross-sections. Cross-sections follow Alkauskas, Yan and Van de Walle (Phys. Rev. B 90, 075202), on each method's anharmonic curves. All take HSE06's electron–phonon coupling with the bands within 26 meV of the edge, uncorrected for the cell's charge, and a point charge's Sommerfeld factor at HSE06's harmonic mean mass. That analysis is by our own code. There is no spin–orbit coupling, dispersion term, vibrational entropy or narrowing of the gap by vibrations.", "lab_check": {"result": "This kind missed most of the marks that were set before it was compared with measurements. Only its levels passed. The figures are HSE06's, mostly for Si, Ge and GaN, and no gate oxide or silicon nitride was checked.", "levels": "Passed in HSE06 and DD-r²SCAN, and missed in the other two. 55 of 57 were found, and missed by 0.13 eV on average (10% of the gap), and by up to 0.67. DD-r²SCAN's missed by 0.13, HISS's by 0.18 and r²SCAN's by 0.28. Differences within a host missed by 0.14 eV, which is 90% of their mean size, though those over 0.2 eV had the right sign in 93% of pairs. The only three in oxides (Ga₂O₃ and ZnO) were all about 0.4 eV too shallow (34 to 71% of their depth). HSE06's gaps of GaN and AlN are 8% too narrow, and the other hybrids' 5 to 16% too wide. Oxides' gaps may be further off.", "relaxation_energies": "Missed. 20 were too large by 0.17 eV on average (53% of the measured mean), as an offset and not a factor, and the other hybrids' were larger still. In GaN about 0.07 eV of that comes from how the measured ones are defined. Changes within a host were good to 28%, and those over 0.1 eV had the right sign in 96% of pairs. Ten phonon energies were 37% too low, largely as they leave out the ions beyond the cell.", "light": "Missed. All 16 energies were too low, by 0.45 eV on average (17%; DD-r²SCAN's missed by 12% and HISS's by 11%) and by up to 1.3 in ZnO, though changes over 0.2 eV within a host all had the right sign. Ten widths in GaN were within 11% on average, but their order was unreliable.", "cross_sections": "Missed badly. 30 of 44 got a value. The 16 that release under three times their relaxation energy were off by a median factor of 10, and by up to 10⁵. The other 14 were off by a median factor of about 6,000, and by up to 10¹⁰ or more, nearly all too low, as were all 7 at attractive centres.", "barriers": "Missed. The cross-sections' own had a value for only 11, which missed by 0.02 eV on average, or as much as their size. Of the 16 classical barriers on the curves, 8 were under 0.1 eV, and the rest were 0.12 to 2.3 eV. So a high barrier or a small cross-section here doesn't show that the real capture is slow."}, "known_error": "A random sample, of 69 levels of 25 defects, was repeated in HSE06 in a cell about twice as large, at one k-point. In gaps over 2 eV the levels moved by 0.3% of the gap on average, the relaxation energies by 1.5% of their mean and the barriers by 5% of theirs. In narrower gaps those were 1.3%, 7% and 27%, the last mostly in a few cases. Cross-sections typically moved under twofold, but at worst by over 10⁵ (in Ge). By the later, fuller set of those repeats, about one in nine distances between the minima, and one in seven Huang–Rhys factors, moved by 10% or more. Searching 26 crossings in all coordinates changed their barriers by about 20% of their mean, and lowered 5 by over 0.1 eV. In a small cell, VASP's HSE06 repeated 172 sums of the two relaxation energies to 0.3% of their mean in the wider gaps, and to 0.5% in the narrower. In one more it ended in another electronic state, and was 55% higher. A barrier that rests on an extended curve is rough. Searching 61 defects again, with three times the random moves, found a lower state at 7 of their 183 stable charges (4%).", "definitions": "Q is the mass-weighted distance along the straight line from the higher charge's minimum (x = 0) to the lower's (x = 1). A charge's relaxation energy is its energy at the other's structure above its own minimum. Its phonon energy is from the cell's curvature along Q about that minimum, and its Huang–Rhys factor counts the phonons in its relaxation. A barrier on the curves is the least classical energy at which the two states meet, with the carrier at its band's edge. Tunnelling or a crossing off the line can make a real activation energy far lower, and a repulsive centre's field adds to it. Marcus's is (released − λ)²/4λ, for the mean relaxation energy λ, where the two are within twofold. A capture is inverted if it releases more than the final charge's relaxation energy. Light's energies are vertical ones, between the level and that band's edge. They're given where they lie in the gap and both charges keep the carrier on the defect, and don't show that it glows. A width is at half height, for a Gaussian. It takes one vibration along the line for all those in the cell, and so is narrower than they would give wherever soft and stiff ones both take part. A cross-section is for direct capture by many phonons alone, into one final structure, and is the coefficient over √(3kT/m), with the density-of-states mass. It leaves out capture through excited or hydrogen-like states, other vibrations, Auger capture and light, so a real one can be far larger. The carrier is taken to be in its band, though many oxides trap holes by themselves. A host's atom between the sites, with an empty site beside it, has sometimes just swung aside by about 1 Å, with its bonds whole. A small v is a vacancy.", "notes_with_values_in_HSE06_unless_they_name_another_method": ["Some of these results are doubtful; see the notes after them."], "band_gap_eV": {"HSE06": 7.82, "DD-r²SCAN": 10.58, "HISS": 8.97, "r²SCAN": 6.61}, "level_above_valence_band_eV": {"HSE06": 6.6, "DD-r²SCAN": 8.58, "HISS": 7.44, "r²SCAN": 5.67}, "distance_between_the_minima_u½Å": {"HSE06": 2.76, "DD-r²SCAN": 2.96, "HISS": 2.88, "r²SCAN": 2.71}, "longest_move_of_an_atom_Å": {"HSE06": 0.28, "DD-r²SCAN": 0.29, "HISS": 0.29, "r²SCAN": 0.27}, "part_of_each_relaxation_energy_from_ions_beyond_the_cell_eV": 0.33, "states": [{"charge": -1, "net_spin_μB": 1, "structure_in_HSE06": "One Al lies on a 4-fold site of Si, with 4 O at 1.70 to 1.76 Å. One Cu lies between the sites, with 4 O at 2.07 to 2.54 Å and 1 Si at 2.30 Å. Those two atoms are 2.70 Å apart.", "relaxation_energy_eV": {"HSE06": 1.45, "DD-r²SCAN": 1.6, "HISS": 1.57, "r²SCAN": 1.36}, "phonon_energy_meV": {"HSE06": 35, "DD-r²SCAN": 34, "HISS": 35, "r²SCAN": 34}, "Huang_Rhys_factor": {"HSE06": 35.0, "DD-r²SCAN": 40.0, "HISS": 38.0, "r²SCAN": 33.0}}, {"charge": -2, "net_spin_μB": 0, "structure_in_HSE06": "One Al lies on a 4-fold site of Si, with 4 O at 1.70 to 1.74 Å. One Cu lies between the sites, with 2 O at 2.12 to 2.13 Å, 1 Si at 2.19 Å and 1 Al at 2.74 Å. Those two atoms are 2.74 Å apart.", "relaxation_energy_eV": {"HSE06": 1.54, "DD-r²SCAN": 1.71, "HISS": 1.69, "r²SCAN": 1.42}, "phonon_energy_meV": {"HSE06": 38, "DD-r²SCAN": 38, "HISS": 38, "r²SCAN": 37}, "Huang_Rhys_factor": {"HSE06": 34.0, "DD-r²SCAN": 39.0, "HISS": 38.0, "r²SCAN": 32.0}}], "electron_capture": {"reaction": "Al_Si–Cu_i(-1) + e⁻ → Al_Si–Cu_i(-2)", "centre": "repulsive", "energy_released_eV": {"HSE06": 1.22, "DD-r²SCAN": 2.0, "HISS": 1.53, "r²SCAN": 0.94}, "barrier_on_the_curves_eV": {"HSE06": 0.02, "DD-r²SCAN": 0.01, "HISS": 0.0, "r²SCAN": 0.04}, "Marcus's_barrier_eV": {"HSE06": 0.01, "DD-r²SCAN": 0.02, "HISS": 0.0, "r²SCAN": 0.04}, "emitted_light_eV": {"DD-r²SCAN": 0.29}, "absorbed_light_that_frees_the_carrier_eV": {"HSE06": 2.68, "DD-r²SCAN": 3.61, "HISS": 3.1, "r²SCAN": 2.29}, "doubts_on_the_cross_section": "A point charge overstates the repulsion of so heavy or weakly screened a carrier.", "direct_multiphonon_cross_section_at_300_K_cm²": {"HSE06": 2e-18, "DD-r²SCAN": 3e-18, "HISS": 3.2e-18, "r²SCAN": 8.2e-19}, "its_range_among_the_hybrids_in_decades": 0.2, "in_HSE06": {"coupling_eV_per_u½Å": 0.1, "coupling_taken_at": "Al_Si–Cu_i(-2)", "Sommerfeld_factor_at_300_K": 3.5e-05, "coefficient_at_300_K_cm³_per_s": 3.3e-11, "cross_section_cm²": {"150 K": 9.4e-20, "450 K": 7.9e-18}, "its_activation_energy_near_300_K_eV": 0.1}}, "hole_capture": {"reaction": "Al_Si–Cu_i(-2) + h⁺ → Al_Si–Cu_i(-1)", "centre": "attractive", "energy_released_eV": {"HSE06": 6.6, "DD-r²SCAN": 8.58, "HISS": 7.44, "r²SCAN": 5.67}, "barrier_on_the_curves_eV": {"HSE06": "over 2.5", "DD-r²SCAN": "over 2.5", "HISS": "over 2.5", "r²SCAN": "over 2.5"}, "Marcus's_barrier_eV": {"HSE06": "over 2.5", "DD-r²SCAN": "over 2.5", "HISS": "over 2.5", "r²SCAN": "over 2.5"}, "emitted_light_eV": {"HSE06": 5.15, "DD-r²SCAN": 6.97, "HISS": 5.87, "r²SCAN": 4.31}, "its_width_at_0_K_eV": {"HSE06": 0.65, "DD-r²SCAN": 0.67, "HISS": 0.67, "r²SCAN": 0.64}, "absorbed_light_that_frees_the_carrier_eV": {"DD-r²SCAN": 10.29}, "doubts_on_the_cross_section": "In HSE06 the capture releases over three times its relaxation energy, where one vibration gives far too little, and other routes usually take over. An attractive centre often captures much faster through its hydrogen-like states.", "direct_multiphonon_cross_section_at_300_K_cm²": {"HSE06": "under 1e-24", "DD-r²SCAN": "under 1e-24", "HISS": "under 1e-24", "r²SCAN": "under 1e-24"}, "in_HSE06": {"coupling_eV_per_u½Å": 0.0031, "coupling_taken_at": "Al_Si–Cu_i(-1)", "Sommerfeld_factor_at_300_K": 130.0}}, "agreement_between_methods": {"the_level_lies": {"in the gap's upper half": "HSE06, DD-r²SCAN, HISS and r²SCAN"}, "the_lower_barrier_on_the_curves_is": {"the electron's": "HSE06, DD-r²SCAN, HISS and r²SCAN"}, "the_electron's_capture_is": {"not inverted": "HSE06, HISS and r²SCAN", "inverted": "DD-r²SCAN"}, "the_hole's_capture_is": {"inverted": "HSE06, DD-r²SCAN, HISS and r²SCAN"}, "range_of_λ_among_the_hybrids_as_percent_of_its_mean": 10}, "atoms_in_HSE06": {"orbital_that_takes_the_carrier": "By Löwdin's projections at x = 0.5 and one k-point, which can make like atoms differ, it has 35% on Cu1 (mostly s), 27% on Si1 (mostly p), 12% on O5 (mostly p) and 12% on O6 (mostly p), and 1% on the half of the atoms that is furthest from the defect.", "columns": "atom | place at x = 0, in Å from the defect's middle | move to x = 1, in Å | moments at x = 0 and 1, in μB | Bader charges likewise", "nearest_atoms": ["Al1 | -0.68 -1.17 0.00 | -0.02 -0.05 -0.01 | 0.00 0.00 | 2.59 2.59", "Cu1 | 0.68 1.17 0.00 | 0.00 -0.03 0.00 | 0.28 0.00 | 0.34 0.06", "O1 | -0.61 -2.26 -1.30 | -0.04 -0.07 0.00 | 0.00 0.00 | -1.68 -1.68", "O2 | -1.67 -1.66 1.28 | -0.04 -0.06 -0.01 | 0.00 0.00 | -1.68 -1.68", "O3 | -1.13 0.40 -0.64 | -0.04 -0.07 -0.01 | 0.01 0.00 | -1.65 -1.66", "O4 | 0.91 -0.78 0.65 | -0.03 -0.09 0.00 | 0.01 0.00 | -1.65 -1.66", "Si1 | 1.82 3.17 0.00 | -0.06 -0.12 -0.01 | 0.24 0.00 | 2.94 2.54", "O5 | 2.29 2.43 -1.48 | 0.18 0.17 -0.12 | 0.15 0.00 | -1.65 -1.67", "O6 | 0.96 3.20 1.49 | 0.05 0.22 0.12 | 0.15 0.00 | -1.65 -1.67", "O7 | 1.30 4.60 -0.62 | -0.04 -0.04 0.01 | 0.01 0.00 | -1.67 -1.67", "O8 | 3.32 3.46 0.63 | -0.02 -0.04 -0.01 | 0.01 0.00 | -1.67 -1.67"]}, "curves_in_HSE06": {"columns": "x | Q in u½Å | the cell's energy in eV above its own minimum, of Al_Si–Cu_i(-1) | of Al_Si–Cu_i(-2). Brackets mark a point that the curve leaves out, as one charge's electrons are changing their state there or before it, and a dash one that wasn't obtained.", "points": ["-2.12 | -5.86 | (2.892) | –", "-1.23 | -3.40 | 1.274 | (3.598)", "-0.76 | -2.10 | 0.572 | (2.860)", "-0.35 | -0.98 | 0.133 | 2.011", "0.00 | 0.00 | 0.000 | 1.207", "0.25 | 0.69 | 0.069 | 0.708", "0.50 | 1.38 | 0.278 | 0.324", "0.75 | 2.07 | 0.629 | 0.082", "1.00 | 2.76 | 1.119 | 0.000", "1.33 | 3.66 | 1.966 | 0.142", "1.67 | 4.62 | 3.097 | 0.596", "2.04 | 5.62 | 4.518 | 1.389", "2.43 | 6.71 | 6.285 | 2.583"]}, "host_crystal": {"primitive_cell_Å": ["4.9192 0.0000 0.0000", "-2.4596 4.2602 0.0000", "0.0000 0.0000 5.4160"], "supercell_matrix": [[-2, 1, 0], [-2, -3, 0], [2, 1, 2]], "nearest_image_Å": 13, "means_over_directions_in_r²SCAN": {"optical_permittivity": 2.4, "static_permittivity": 4.5, "mean_longitudinal_optical_phonon_meV": 124}, "masses_of_one_band_and_valley_in_HSE06": {"electron": {"density_of_states": 0.49, "harmonic_mean": 0.49}, "hole": {"density_of_states": 4.2, "harmonic_mean": 3.0}}}, "notes_on_the_results": {"notes_with_values_in_HSE06_unless_they_name_another_method": ["Al_Si–Cu_i(-1) is never the lowest charge (a negative U), by at least 0.53 eV: 0 and -2 are equal at 6.79 eV from the valence band's edge.", "This Al_Si–Cu_i(-2) lies 0.34 eV above the lowest that was found at that charge, and so is metastable. The level between the two charges' lowest states is at 6.26 eV from the valence band's edge.", "In the search for starts this pair at -2 lay above its separated parts at every Fermi level, so there it isn't bound, and would last only while they can't move.", "A level that involves a strongly relaxed state can depend on the cell. "]}, "run_times": ["HSE06 relaxation and search for lower electronic states in our DFT code, 4 runs (145 atoms): 18 to 30 s each on one H100.", "HSE06 in our DFT code: both charges' relaxations, the points of both curves, and the searches for lower electronic states (145 atoms): 121 s on one H100.", "HSE06 relaxation of the perfect supercell, and band edges in the primitive cell, in our DFT code (144 atoms): 15 s on one H200.", "HSE06 electron–phonon couplings with the band edges in our DFT code (145 atoms): 108 s on one H100.", "DD-r²SCAN in our DFT code: both charges' relaxations, the points of both curves, and the searches for lower electronic states (145 atoms): 190 s on one H100.", "DD-r²SCAN relaxation of the perfect supercell, and band edges in the primitive cell, in our DFT code (144 atoms): 14 s on one H200.", "HISS in our DFT code: both charges' relaxations, the points of both curves, and the searches for lower electronic states (145 atoms): 193 s on one H100.", "HISS relaxation of the perfect supercell, and band edges in the primitive cell, in our DFT code (144 atoms): 24 s on one H200.", "r²SCAN in our DFT code: both charges' relaxations, the points of both curves, and the searches for lower electronic states (145 atoms): 706 s on 32 vCPUs (Intel Xeon Platinum 8488C).", "r²SCAN relaxation of the perfect supercell, and band edges in the primitive cell, in our DFT code (144 atoms): 10 s on 32 vCPUs (AMD EPYC)."]}